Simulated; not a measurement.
{"formula": "Mg6Ir2Au", "space_group": "P-3m1", "property": "Bader charges", "method": {"name": "r²SCAN, with Bader's analysis of the density", "program": "our DFT code", "known_error": "In our tests on over 100 crystals, our DFT code's and VASP's mean charges of an element differed by 0.01 e in the median, and by about 0.3 e at most, in perchlorates, where our DFT code's match a calculation with all the electrons."}, "notes": ["Sites are numbered by element in the order of the structure's list, and are given only where an element's atoms differ by 0.05 e or more.", "A Bader charge is not an oxidation state: in a salt it's usually smaller, and in an alloy it also counts how the atoms share the space.", "Our own script averages the atoms' charges, and gives any maximum of the density on a bond between two like atoms of a non-metal or metalloid to those atoms.", "Electrons between the atoms, as in an electride, count as an atom's unless the density has a maximum there.", "The values leave out spin–orbit coupling."], "structure": {"cell": {"a": 4.547, "c": 8.496}, "sites": [["Mg", "2c", 0, 0, 0.306], ["Mg", "2d", "1/3", "2/3", 0.0964], ["Mg", "2d", "1/3", "2/3", 0.4356], ["Ir", "2d", "1/3", "2/3", 0.7557], ["Au", "1a", 0, 0, 0]], "relaxed_in": "r²SCAN", "starting_structure": "a calculated one from the Alexandria database"}, "values": {"mean_charges_e": {"Mg": 1.54, "Ir": -3.68, "Au": -1.85}, "charges_of_unlike_sites_e": {"Mg1": 1.52, "Mg2": 1.6, "Mg3": 1.49}, "mean_basin_volumes_Å3": {"Mg": 6.1, "Ir": 43.3, "Au": 28.9}}, "ground_state": {"method": "r²SCAN", "program": "our DFT code", "energy_above_hull_meV_per_atom": 59, "magnetic_order": "none"}, "run_times": {"this_property": ["Our DFT code, r²SCAN single point with Bader charges (9 atoms, 726 k-points): 22 s on 4 vCPUs (AMD EPYC)."]}}